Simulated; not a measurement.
{"series": "Dopants on 1.56% of the Se sites of 2H-WSe₂ (5.0×10²⁰ cm⁻³)", "what_changes": "the dopant", "about": "These values are gathered from the members' own records, and the series may have further members that aren't given here. A pair of members is compared in the methods that have both. The methods disagree on it if two put it in opposite orders, each by more than any stated margin, and it's otherwise too close to tell if one is within that margin. Signs are counted likewise. A percentage is null where the mean size is within the margin. Agreement between methods doesn't show that they're right.", "quantities": [{"quantity": "free electrons for each dopant, with holes negative", "methods_and_checks": ["Plane-wave PAW calculations in VASP 6.6.1 (our patched build) of ordered supercells with the undoped lattice, on r²SCAN's structures (with rVV10 in a layered host), with no spin–orbit coupling. Our own script unfolds their bands onto the host's."], "members": [{"member": "N", "note": "In r²SCAN, TASK and LAK it has a moment. In r²SCAN, TASK and LAK its carriers are neither clearly free nor clearly bound. In r²SCAN, TASK and LAK a band edge isn't well defined."}, {"member": "P", "r²SCAN": -1.0, "TASK": -1.0, "LAK": -1.0}, {"member": "Cl", "note": "In TASK it has a moment. In TASK its carriers are neither clearly free nor clearly bound. In LAK it mixes so much with the band that its mass is rough.", "r²SCAN": 1.0, "LAK": 1.0}, {"member": "As", "r²SCAN": -1.0, "TASK": -1.0, "LAK": -1.0}, {"member": "Br", "note": "In TASK it has a moment. In TASK its carriers are neither clearly free nor clearly bound. In TASK a band edge isn't well defined. In r²SCAN it mixes so much with the band that its mass is rough.", "r²SCAN": 1.0, "LAK": 1.0}], "agreement": {"margin": 0.15, "all methods": {"on_each_member's_sign": {"agree": 4, "disagree": 0}, "on_each_pair's_order": {"agree": 4, "disagree": 0, "too_close_to_tell": 2}}, "LAK against r²SCAN": {"on_each_member's_sign": {"agree": 4, "disagree": 0}, "on_each_pair's_order": {"agree": 4, "disagree": 0, "too_close_to_tell": 2}, "mean_difference": 0.0, "mean_absolute_difference_as_percent_of_the_mean_size": 0.0, "mean_absolute_difference_in_changes_between_members_as_percent_of_their_mean_size": 0.0}, "TASK against r²SCAN": {"on_each_member's_sign": {"agree": 2, "disagree": 0}, "on_each_pair's_order": {"agree": 0, "disagree": 0, "too_close_to_tell": 1}, "mean_difference": 0.0, "mean_absolute_difference_as_percent_of_the_mean_size": 0.0, "mean_absolute_difference_in_changes_between_members_as_percent_of_their_mean_size": null}}}, {"quantity": "the change in the gap between the host's band edges, at the undoped lattice, in eV", "methods_and_checks": ["Plane-wave PAW calculations in VASP 6.6.1 (our patched build) of ordered supercells with the undoped lattice, on r²SCAN's structures (with rVV10 in a layered host), with no spin–orbit coupling. Our own script unfolds their bands onto the host's. None of these functionals has the carriers' dynamical screening, which narrows a real doped crystal's gap, and only the hybrid has part of their exchange. The gap's narrowing by carriers missed our check: for Si in β-Ga₂O₃ and Zn in GaAs, HSE06 gave only about 12% of that inferred from measurements, and the meta-GGAs about 5%. For 11 isovalent dopants in tetrahedral hosts and In₂O₃, HSE06's change of gap, with the lattice free, always had the measured sign, and a median error of 0.02 eV, or 18% (15 to 34% in the meta-GGAs). It missed our check on the differences between one host's dopants. The array's shape matters. For 147 dopants in two shapes of cell, scaled to one concentration, r²SCAN's change of gap differed by a median of 0.012 eV (28% of it), and for one in ten by over 0.04 eV, or more than its own size. The edges are the host's own, at Γ and at 0.54 of the way from Γ to K, and each is the mean of any states that the dopant splits, at one k-point of the cell. Its own states, a split-off one or another valley may lie further into the gap."], "members": [{"member": "N", "note": "In r²SCAN, TASK and LAK it has a moment. In r²SCAN, TASK and LAK its carriers are neither clearly free nor clearly bound. In r²SCAN, TASK and LAK a band edge isn't well defined."}, {"member": "P", "r²SCAN": -0.059, "TASK": -0.071, "LAK": -0.063}, {"member": "Cl", "note": "In TASK it has a moment. In TASK its carriers are neither clearly free nor clearly bound. In LAK it mixes so much with the band that its mass is rough.", "r²SCAN": -0.035, "TASK": -0.032, "LAK": -0.034}, {"member": "As", "r²SCAN": -0.037, "TASK": -0.046, "LAK": -0.041}, {"member": "Br", "note": "In TASK it has a moment. In TASK its carriers are neither clearly free nor clearly bound. In TASK a band edge isn't well defined. In r²SCAN it mixes so much with the band that its mass is rough.", "r²SCAN": -0.046, "LAK": -0.044}], "agreement": {"margin": 0.01, "all methods": {"on_each_member's_sign": {"agree": 4, "disagree": 0}, "on_each_pair's_order": {"agree": 3, "disagree": 0, "too_close_to_tell": 3}}, "LAK against r²SCAN": {"on_each_member's_sign": {"agree": 4, "disagree": 0}, "on_each_pair's_order": {"agree": 3, "disagree": 0, "too_close_to_tell": 3}, "mean_difference": -0.00125, "mean_absolute_difference_as_percent_of_the_mean_size": 6.2, "mean_absolute_difference_in_changes_between_members_as_percent_of_their_mean_size": 28.4}, "TASK against r²SCAN": {"on_each_member's_sign": {"agree": 3, "disagree": 0}, "on_each_pair's_order": {"agree": 2, "disagree": 0, "too_close_to_tell": 1}, "mean_difference": -0.006, "mean_absolute_difference_as_percent_of_the_mean_size": 18.3, "mean_absolute_difference_in_changes_between_members_as_percent_of_their_mean_size": 62.5}}}, {"quantity": "the change in the gap once the lattice is free, in eV", "methods_and_checks": ["Plane-wave PAW calculations in VASP 6.6.1 (our patched build) of ordered supercells with the undoped lattice, on r²SCAN's structures (with rVV10 in a layered host), with no spin–orbit coupling. Our own script unfolds their bands onto the host's. None of these functionals has the carriers' dynamical screening, which narrows a real doped crystal's gap, and only the hybrid has part of their exchange. The gap's narrowing by carriers missed our check: for Si in β-Ga₂O₃ and Zn in GaAs, HSE06 gave only about 12% of that inferred from measurements, and the meta-GGAs about 5%. For 11 isovalent dopants in tetrahedral hosts and In₂O₃, HSE06's change of gap, with the lattice free, always had the measured sign, and a median error of 0.02 eV, or 18% (15 to 34% in the meta-GGAs). It missed our check on the differences between one host's dopants. The array's shape matters. For 147 dopants in two shapes of cell, scaled to one concentration, r²SCAN's change of gap differed by a median of 0.012 eV (28% of it), and for one in ten by over 0.04 eV, or more than its own size. The edges are the host's own, at Γ and at 0.54 of the way from Γ to K, and each is the mean of any states that the dopant splits, at one k-point of the cell. Its own states, a split-off one or another valley may lie further into the gap. To that is added the undoped host's change of gap, in r²SCAN+rVV10, under the strain that would free the doped cell."], "members": [{"member": "N", "note": "In r²SCAN, TASK and LAK it has a moment. In r²SCAN, TASK and LAK its carriers are neither clearly free nor clearly bound. In r²SCAN, TASK and LAK a band edge isn't well defined."}, {"member": "P", "r²SCAN": -0.088, "TASK": -0.1, "LAK": -0.092}, {"member": "Cl", "note": "In TASK it has a moment. In TASK its carriers are neither clearly free nor clearly bound. In LAK it mixes so much with the band that its mass is rough.", "r²SCAN": -0.039, "TASK": -0.036, "LAK": -0.038}, {"member": "As", "r²SCAN": -0.064, "TASK": -0.073, "LAK": -0.068}, {"member": "Br", "note": "In TASK it has a moment. In TASK its carriers are neither clearly free nor clearly bound. In TASK a band edge isn't well defined. In r²SCAN it mixes so much with the band that its mass is rough.", "r²SCAN": -0.048, "LAK": -0.046}], "agreement": {"margin": 0.01, "all methods": {"on_each_member's_sign": {"agree": 4, "disagree": 0}, "on_each_pair's_order": {"agree": 5, "disagree": 0, "too_close_to_tell": 1}}, "LAK against r²SCAN": {"on_each_member's_sign": {"agree": 4, "disagree": 0}, "on_each_pair's_order": {"agree": 5, "disagree": 0, "too_close_to_tell": 1}, "mean_difference": -0.00125, "mean_absolute_difference_as_percent_of_the_mean_size": 4.6, "mean_absolute_difference_in_changes_between_members_as_percent_of_their_mean_size": 14.1}, "TASK against r²SCAN": {"on_each_member's_sign": {"agree": 3, "disagree": 0}, "on_each_pair's_order": {"agree": 3, "disagree": 0}, "mean_difference": -0.006, "mean_absolute_difference_as_percent_of_the_mean_size": 12.6, "mean_absolute_difference_in_changes_between_members_as_percent_of_their_mean_size": 30.6}}}, {"quantity": "the lattice's mean linear strain over the dopants' density, in Å³", "methods_and_checks": [{"for": ["N", "Cl", "Br"], "about": "r²SCAN+rVV10 in VASP 6.6.1 (our patched build): the stress of an ordered supercell, relaxed at the undoped lattice, over the host's stiffness. Against measured lattices, for 17 dopants in Si, Ge, diamond, GaAs, GaSb and two oxides, the median error in the strain over the dopants' density was 0.25 Å³, or 9%, with every sign right, which passed our check. In those oxides, Nb's in SrTiO₃ was 1% too large, and Sn's in In₂O₃ 37% too small. It has no layered host."}, {"for": ["P", "As"], "about": "r²SCAN+rVV10 in VASP 6.6.1 (our patched build): the stress of an ordered supercell, relaxed at the undoped lattice, over the host's stiffness. Against measured lattices, for 17 dopants in Si, Ge, diamond, GaAs, GaSb and two oxides, the median error in the strain over the dopants' density was 0.25 Å³, or 9%, with every sign right, which passed our check. In those oxides, Nb's in SrTiO₃ was 1% too large, and Sn's in In₂O₃ 37% too small. It has no layered host. "}], "members": [{"member": "N", "note": "In r²SCAN, TASK and LAK it has a moment. In r²SCAN, TASK and LAK its carriers are neither clearly free nor clearly bound. In r²SCAN, TASK and LAK a band edge isn't well defined.", "r²SCAN+rVV10": -2.78}, {"member": "P", "r²SCAN+rVV10": -2.84}, {"member": "Cl", "note": "In TASK it has a moment. In TASK its carriers are neither clearly free nor clearly bound. In LAK it mixes so much with the band that its mass is rough.", "r²SCAN+rVV10": -2.38}, {"member": "As", "r²SCAN+rVV10": -2.11}, {"member": "Br", "note": "In TASK it has a moment. In TASK its carriers are neither clearly free nor clearly bound. In TASK a band edge isn't well defined. In r²SCAN it mixes so much with the band that its mass is rough.", "r²SCAN+rVV10": -1.06}]}, {"quantity": "the strain across c over the dopants' density, in Å³", "methods_and_checks": [{"for": ["N", "Cl", "Br"], "about": "r²SCAN+rVV10 in VASP 6.6.1 (our patched build): the stress of an ordered supercell, relaxed at the undoped lattice, over the host's stiffness. Against measured lattices, for 17 dopants in Si, Ge, diamond, GaAs, GaSb and two oxides, the median error in the strain over the dopants' density was 0.25 Å³, or 9%, with every sign right, which passed our check. In those oxides, Nb's in SrTiO₃ was 1% too large, and Sn's in In₂O₃ 37% too small. It has no layered host."}, {"for": ["P", "As"], "about": "r²SCAN+rVV10 in VASP 6.6.1 (our patched build): the stress of an ordered supercell, relaxed at the undoped lattice, over the host's stiffness. Against measured lattices, for 17 dopants in Si, Ge, diamond, GaAs, GaSb and two oxides, the median error in the strain over the dopants' density was 0.25 Å³, or 9%, with every sign right, which passed our check. In those oxides, Nb's in SrTiO₃ was 1% too large, and Sn's in In₂O₃ 37% too small. It has no layered host. "}], "members": [{"member": "N", "note": "In r²SCAN, TASK and LAK it has a moment. In r²SCAN, TASK and LAK its carriers are neither clearly free nor clearly bound. In r²SCAN, TASK and LAK a band edge isn't well defined.", "r²SCAN+rVV10": -2.96}, {"member": "P", "r²SCAN+rVV10": 1.59}, {"member": "Cl", "note": "In TASK it has a moment. In TASK its carriers are neither clearly free nor clearly bound. In LAK it mixes so much with the band that its mass is rough.", "r²SCAN+rVV10": -2.43}, {"member": "As", "r²SCAN+rVV10": 2.36}, {"member": "Br", "note": "In TASK it has a moment. In TASK its carriers are neither clearly free nor clearly bound. In TASK a band edge isn't well defined. In r²SCAN it mixes so much with the band that its mass is rough.", "r²SCAN+rVV10": -1.09}]}, {"quantity": "the strain along c over the dopants' density, in Å³", "methods_and_checks": [{"for": ["N", "Cl", "Br"], "about": "r²SCAN+rVV10 in VASP 6.6.1 (our patched build): the stress of an ordered supercell, relaxed at the undoped lattice, over the host's stiffness. Against measured lattices, for 17 dopants in Si, Ge, diamond, GaAs, GaSb and two oxides, the median error in the strain over the dopants' density was 0.25 Å³, or 9%, with every sign right, which passed our check. In those oxides, Nb's in SrTiO₃ was 1% too large, and Sn's in In₂O₃ 37% too small. It has no layered host."}, {"for": ["P", "As"], "about": "r²SCAN+rVV10 in VASP 6.6.1 (our patched build): the stress of an ordered supercell, relaxed at the undoped lattice, over the host's stiffness. Against measured lattices, for 17 dopants in Si, Ge, diamond, GaAs, GaSb and two oxides, the median error in the strain over the dopants' density was 0.25 Å³, or 9%, with every sign right, which passed our check. In those oxides, Nb's in SrTiO₃ was 1% too large, and Sn's in In₂O₃ 37% too small. It has no layered host. "}], "members": [{"member": "N", "note": "In r²SCAN, TASK and LAK it has a moment. In r²SCAN, TASK and LAK its carriers are neither clearly free nor clearly bound. In r²SCAN, TASK and LAK a band edge isn't well defined.", "r²SCAN+rVV10": -2.41}, {"member": "P", "r²SCAN+rVV10": -11.7}, {"member": "Cl", "note": "In TASK it has a moment. In TASK its carriers are neither clearly free nor clearly bound. In LAK it mixes so much with the band that its mass is rough.", "r²SCAN+rVV10": -2.27}, {"member": "As", "r²SCAN+rVV10": -11.05}, {"member": "Br", "note": "In TASK it has a moment. In TASK its carriers are neither clearly free nor clearly bound. In TASK a band edge isn't well defined. In r²SCAN it mixes so much with the band that its mass is rough.", "r²SCAN+rVV10": -1.02}]}, {"quantity": "the Fermi level's depth into the valence band, in eV", "methods_and_checks": ["Plane-wave PAW calculations in VASP 6.6.1 (our patched build) of ordered supercells with the undoped lattice, on r²SCAN's structures (with rVV10 in a layered host), with no spin–orbit coupling. Our own script unfolds their bands onto the host's. The rise of the absorption edge, or of the Fermi level over the valence edge, missed our check: for 10 donors in oxides and GaN, HSE06's was always above the measured one, by a median of 0.24 eV, or 82%, and the meta-GGAs' by 0.23 to 0.29 eV. It had the right order in 39 of the 41 pairs of one lab's samples that differ by over 0.05 eV. Between two shapes of cell, for 120 donors and acceptors in r²SCAN, the dopant's effect on the Fermi level differed by a median of 0.006 eV (2% of its depth), and for one in ten by over 0.04 eV (9%). Its effect on the mass differed by under 4% of the mass for nine in ten. "], "members": [{"member": "P", "r²SCAN": 0.232, "TASK": 0.237, "LAK": 0.241}, {"member": "As", "r²SCAN": 0.227, "TASK": 0.232, "LAK": 0.236}], "agreement": {"margin": 0.03, "all methods": {"on_each_member's_sign": {"agree": 2, "disagree": 0}, "on_each_pair's_order": {"agree": 0, "disagree": 0, "too_close_to_tell": 1}}, "TASK against r²SCAN": {"on_each_member's_sign": {"agree": 2, "disagree": 0}, "on_each_pair's_order": {"agree": 0, "disagree": 0, "too_close_to_tell": 1}, "mean_difference": 0.005, "mean_absolute_difference_as_percent_of_the_mean_size": 2.2, "mean_absolute_difference_in_changes_between_members_as_percent_of_their_mean_size": null}, "LAK against r²SCAN": {"on_each_member's_sign": {"agree": 2, "disagree": 0}, "on_each_pair's_order": {"agree": 0, "disagree": 0, "too_close_to_tell": 1}, "mean_difference": 0.009, "mean_absolute_difference_as_percent_of_the_mean_size": 3.9, "mean_absolute_difference_in_changes_between_members_as_percent_of_their_mean_size": null}}}, {"quantity": "the holes' optical mass, in free electron masses", "methods_and_checks": ["Plane-wave PAW calculations in VASP 6.6.1 (our patched build) of ordered supercells with the undoped lattice, on r²SCAN's structures (with rVV10 in a layered host), with no spin–orbit coupling. Our own script unfolds their bands onto the host's. The masses missed our check against measured plasma energies: for 10 pairs of host and dopant, HSE06's median error was 32%, and the meta-GGAs' 19 to 34%. In HSE06, Mo in In₂O₃ got no mass, and counts as a miss. P in Ge was within 1%, Sn in In₂O₃ about 10% too light, C in GaAs 45% too heavy, and Nb in SrTiO₃ 65% too light. Two labs' masses for Al in ZnO themselves differ by a factor of 1.8. Between two shapes of cell, for 120 donors and acceptors in r²SCAN, the dopant's effect on the Fermi level differed by a median of 0.006 eV (2% of its depth), and for one in ten by over 0.04 eV (9%). Its effect on the mass differed by under 4% of the mass for nine in ten."], "members": [{"member": "P", "r²SCAN": 0.946, "TASK": 0.884, "LAK": 0.87}, {"member": "As", "r²SCAN": 0.905, "TASK": 0.845, "LAK": 0.852}], "agreement": {"margin": 0.07, "all methods": {"on_each_member's_sign": {"agree": 2, "disagree": 0}, "on_each_pair's_order": {"agree": 0, "disagree": 0, "too_close_to_tell": 1}}, "TASK against r²SCAN": {"on_each_member's_sign": {"agree": 2, "disagree": 0}, "on_each_pair's_order": {"agree": 0, "disagree": 0, "too_close_to_tell": 1}, "mean_difference": -0.061, "mean_absolute_difference_as_percent_of_the_mean_size": 6.6, "mean_absolute_difference_in_changes_between_members_as_percent_of_their_mean_size": null}, "LAK against r²SCAN": {"on_each_member's_sign": {"agree": 2, "disagree": 0}, "on_each_pair's_order": {"agree": 0, "disagree": 0, "too_close_to_tell": 1}, "mean_difference": -0.0645, "mean_absolute_difference_as_percent_of_the_mean_size": 7.0, "mean_absolute_difference_in_changes_between_members_as_percent_of_their_mean_size": null}}}, {"quantity": "the holes' optical mass over that of the undoped host's rigid bands with as many, less one, in %", "methods_and_checks": ["Plane-wave PAW calculations in VASP 6.6.1 (our patched build) of ordered supercells with the undoped lattice, on r²SCAN's structures (with rVV10 in a layered host), with no spin–orbit coupling. Our own script unfolds their bands onto the host's. Between two shapes of cell, for 120 donors and acceptors in r²SCAN, the dopant's effect on the Fermi level differed by a median of 0.006 eV (2% of its depth), and for one in ten by over 0.04 eV (9%). Its effect on the mass differed by under 4% of the mass for nine in ten."], "members": [{"member": "P", "r²SCAN": 11.0, "TASK": 10.0, "LAK": 8.0}, {"member": "As", "r²SCAN": 6.0, "TASK": 5.0, "LAK": 5.0}], "agreement": {"margin": 8.0, "all methods": {"on_each_member's_sign": {"agree": 0, "disagree": 0, "too_close_to_tell": 2}, "on_each_pair's_order": {"agree": 0, "disagree": 0, "too_close_to_tell": 1}}, "TASK against r²SCAN": {"on_each_member's_sign": {"agree": 1, "disagree": 0, "too_close_to_tell": 1}, "on_each_pair's_order": {"agree": 0, "disagree": 0, "too_close_to_tell": 1}, "mean_difference": -1.0, "mean_absolute_difference_as_percent_of_the_mean_size": 11.8, "mean_absolute_difference_in_changes_between_members_as_percent_of_their_mean_size": null}, "LAK against r²SCAN": {"on_each_member's_sign": {"agree": 0, "disagree": 0, "too_close_to_tell": 2}, "on_each_pair's_order": {"agree": 0, "disagree": 0, "too_close_to_tell": 1}, "mean_difference": -2.0, "mean_absolute_difference_as_percent_of_the_mean_size": 23.5, "mean_absolute_difference_in_changes_between_members_as_percent_of_their_mean_size": null}}}, {"quantity": "the scattering potential for holes, in eV Å³", "methods_and_checks": ["Plane-wave PAW calculations in VASP 6.6.1 (our patched build) of ordered supercells with the undoped lattice, on r²SCAN's structures (with rVV10 in a layered host), with no spin–orbit coupling. Our own script unfolds their bands onto the host's. The array folds host states near the valence edge onto each other, and the dopant's self-consistent potential mixes them. The scattering potential is the root-mean-square matrix element between those that first become nearly level, about 0.27 eV from the edge and 0.95 Å⁻¹ apart, times the cell's volume. Where a second band is nearly level at the same wavevector, the mean includes the element with it too, which may be zero by symmetry. In the Born approximation the rate of scattering between them goes as its square. It isn't a mobility, and says nothing of scattering between other states. It's left out where the dopant mixes them strongly with further levels. It hasn't been checked against measurements."], "members": [{"member": "P", "r²SCAN": 6.0, "TASK": 6.0, "LAK": 4.0}, {"member": "As", "r²SCAN": 8.0, "TASK": 9.0, "LAK": 9.0}], "agreement": {"margin": 10.0, "all methods": {"on_each_member's_sign": {"agree": 0, "disagree": 0, "too_close_to_tell": 2}, "on_each_pair's_order": {"agree": 0, "disagree": 0, "too_close_to_tell": 1}}, "TASK against r²SCAN": {"on_each_member's_sign": {"agree": 0, "disagree": 0, "too_close_to_tell": 2}, "on_each_pair's_order": {"agree": 0, "disagree": 0, "too_close_to_tell": 1}, "mean_difference": 0.5, "mean_absolute_difference_as_percent_of_the_mean_size": null, "mean_absolute_difference_in_changes_between_members_as_percent_of_their_mean_size": null}, "LAK against r²SCAN": {"on_each_member's_sign": {"agree": 0, "disagree": 0, "too_close_to_tell": 2}, "on_each_pair's_order": {"agree": 0, "disagree": 0, "too_close_to_tell": 1}, "mean_difference": -0.5, "mean_absolute_difference_as_percent_of_the_mean_size": null, "mean_absolute_difference_in_changes_between_members_as_percent_of_their_mean_size": null}}}, {"quantity": "the electrons' optical mass, in free electron masses", "methods_and_checks": ["Plane-wave PAW calculations in VASP 6.6.1 (our patched build) of ordered supercells with the undoped lattice, on r²SCAN's structures (with rVV10 in a layered host), with no spin–orbit coupling. Our own script unfolds their bands onto the host's. The masses missed our check against measured plasma energies: for 10 pairs of host and dopant, HSE06's median error was 32%, and the meta-GGAs' 19 to 34%. In HSE06, Mo in In₂O₃ got no mass, and counts as a miss. P in Ge was within 1%, Sn in In₂O₃ about 10% too light, C in GaAs 45% too heavy, and Nb in SrTiO₃ 65% too light. Two labs' masses for Al in ZnO themselves differ by a factor of 1.8. Between two shapes of cell, for 120 donors and acceptors in r²SCAN, the dopant's effect on the Fermi level differed by a median of 0.006 eV (2% of its depth), and for one in ten by over 0.04 eV (9%). Its effect on the mass differed by under 4% of the mass for nine in ten."], "members": [{"member": "Cl", "note": "In TASK it has a moment. In TASK its carriers are neither clearly free nor clearly bound. In LAK it mixes so much with the band that its mass is rough.", "r²SCAN": 0.598, "LAK": 0.613}, {"member": "Br", "note": "In TASK it has a moment. In TASK its carriers are neither clearly free nor clearly bound. In TASK a band edge isn't well defined. In r²SCAN it mixes so much with the band that its mass is rough.", "r²SCAN": 0.607}]}, {"quantity": "the electrons' optical mass over that of the undoped host's rigid bands with as many, less one, in %", "methods_and_checks": ["Plane-wave PAW calculations in VASP 6.6.1 (our patched build) of ordered supercells with the undoped lattice, on r²SCAN's structures (with rVV10 in a layered host), with no spin–orbit coupling. Our own script unfolds their bands onto the host's. Between two shapes of cell, for 120 donors and acceptors in r²SCAN, the dopant's effect on the Fermi level differed by a median of 0.006 eV (2% of its depth), and for one in ten by over 0.04 eV (9%). Its effect on the mass differed by under 4% of the mass for nine in ten."], "members": [{"member": "Cl", "note": "In TASK it has a moment. In TASK its carriers are neither clearly free nor clearly bound. In LAK it mixes so much with the band that its mass is rough.", "r²SCAN": 7.0, "LAK": 10.0}, {"member": "Br", "note": "In TASK it has a moment. In TASK its carriers are neither clearly free nor clearly bound. In TASK a band edge isn't well defined. In r²SCAN it mixes so much with the band that its mass is rough.", "r²SCAN": 8.0}]}, {"quantity": "the scattering potential for electrons, in eV Å³", "methods_and_checks": ["Plane-wave PAW calculations in VASP 6.6.1 (our patched build) of ordered supercells with the undoped lattice, on r²SCAN's structures (with rVV10 in a layered host), with no spin–orbit coupling. Our own script unfolds their bands onto the host's. The array folds host states near the conduction edge onto each other, and the dopant's self-consistent potential mixes them. The scattering potential is the root-mean-square matrix element between those that first become nearly level, about 0.02 eV from the edge and 1.10 Å⁻¹ apart, times the cell's volume. Where a second band is nearly level at the same wavevector, the mean includes the element with it too, which may be zero by symmetry. In the Born approximation the rate of scattering between them goes as its square. It isn't a mobility, and says nothing of scattering between other states. It's left out where the dopant mixes them strongly with further levels. It hasn't been checked against measurements."], "members": [{"member": "Cl", "note": "In TASK it has a moment. In TASK its carriers are neither clearly free nor clearly bound. In LAK it mixes so much with the band that its mass is rough.", "r²SCAN": 36.0, "LAK": 42.0}, {"member": "Br", "note": "In TASK it has a moment. In TASK its carriers are neither clearly free nor clearly bound. In TASK a band edge isn't well defined. In r²SCAN it mixes so much with the band that its mass is rough.", "r²SCAN": 42.0, "LAK": 48.0}], "agreement": {"margin": 10.0, "LAK against r²SCAN": {"on_each_member's_sign": {"agree": 2, "disagree": 0}, "on_each_pair's_order": {"agree": 0, "disagree": 0, "too_close_to_tell": 1}, "mean_difference": 6.0, "mean_absolute_difference_as_percent_of_the_mean_size": 15.4, "mean_absolute_difference_in_changes_between_members_as_percent_of_their_mean_size": null}}}]}